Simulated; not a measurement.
{"material": "amorphous BeMgO₂ on GaN", "family": "amorphous insulators on GaN and silicon carbide", "design": {"channel": "GaN", "host": "Be", "guest": "Mg", "share": 0.5, "nitrogen": 0}, "what": "band alignment of amorphous BeMgO₂ on GaN(0001)", "method": "The line-up is the mean of 10 stacks in r²SCAN, and the insulator's edges are the median of 6 vibrating cells in dielectric-dependent PBE0. All were quenched with the learned potential PET-MAD. The channel's edges are HSE06's, with spin–orbit coupling. The code is our DFT code, but for the channel's lattice and spin–orbit shift and the permittivity, which are VASP's. The interfaces are abrupt, with no interlayer. A stack has a gap if r²SCAN gives it over 0.3 eV at its one k-point. The others are averaged in, and the barriers are unsound if they are the majority. The optical permittivity is from r²SCAN in VASP.", "check_against_measurements": {"summary": "Barriers for holes were compared with 18 photoemission values from three groups, mostly of simple oxides on GaN. A change of insulator within one group's values was 0.63 eV off, against 1.03 eV for predicting no change, but among the metal oxides alone it was hardly better than predicting no change. Barriers for electrons failed the same check (1.6 eV off, no better than no change), and oxynitrides, the interface's own dipole and the other properties are unchecked.", "properties": {"barrier for holes": {"bar": "missed, with an error in a change of 0.63 eV, where 0.5 was allowed and predicting no change gives 1.03", "least_change_taken_as_resolved": "0.65 eV"}}, "failed": {"barrier for electrons": "an error in a change of 1.63 eV, against a bar of 0.50 and 1.60 for predicting no change"}}, "known_limit": "Against 12 measured cases on GaN and SiC, ten of this method's conduction edges were within about 0.8 eV, as often high as low. MgO's was about 3 eV too low, and that of an oxide of Al and Ti 1.5 eV too high. So a change in the barrier for electrons between insulators was no better than predicting none.", "caveats": ["By our own rule, a cell is partly crystallised if its cations' strongest Bragg peak is over half a perfect crystal's. Glassy ones have 0.15 to 0.4 of it, and some lie between.", "The hybrid's gaps of these glasses can miss those of real films by about 2 eV either way. Silica's is 9.9 eV against a measured 8.9 (Afanas'ev and Stesmans, 2000), and MgO's barriers on GaN are 2.3 eV for holes and 0.1 for electrons, against a measured 1.2 and 2.8 (Supardan and colleagues, 2019)."], "against_photoemission": "This very pair wasn't compared. In the check's MgO on GaN, the insulator's conduction edge over the channel's valence edge is 2.91 eV below one group's measured value, and the barrier for holes is 1.12 eV above one group's measured value. This design may miss by another amount.", "percent_of_stacks_with_a_gap": 100.0, "channel_gap_ev": 3.154, "values": {"electron_barrier_ev": 2.243, "hole_barrier_ev": 1.523, "insulator_gap_ev": 6.92, "density_g_cm3": 2.684, "optical_permittivity": 2.739}, "standard_errors_of_sampling": {"electron_barrier_ev": 0.1, "hole_barrier_ev": 0.081, "insulator_gap_ev": 0.071, "density_g_cm3": 0.019, "optical_permittivity": 0.01}, "partly_crystallised_but_counted_with_the_rest": {"stacks": "0 of 10", "cells_of_the_glass": "0 of 6"}, "definitions": "The barrier for holes is the channel's valence edge less the insulator's, and that for electrons is the insulator's conduction edge less the channel's. By our own rule, the glass's valence edge passes over one filled level for every 20 anions, which in oxides usually puts it 0.2 to 0.7 eV under the highest, and with nitrogen can put it further. Its conduction edge passes over up to as many empty levels that are spread over fewer than ten atoms.", "run_times": ["r²SCAN and HSE06 on the channel's crystal in our DFT code (4 atoms): 11 s on 16 vCPUs (Intel Xeon).", "melt, quench and vibrations of the glass with PET-MAD, 6 runs (140 atoms): 1,438 to 3,359 s each on 4 vCPUs (AMD EPYC, Intel Xeon).", "r²SCAN relaxation of the glass in our DFT code, 6 runs (140 atoms): 114 to 483 s each on 16 vCPUs (AMD EPYC, Intel Xeon).", "levels of the glass in our DFT code, once with HSE06 and twice with dielectric-dependent PBE0, 6 runs (140 atoms): 265 to 585 s each on 16 vCPUs (AMD EPYC, Intel Xeon).", "melt and quench of the insulator on the channel with PET-MAD, 10 runs (325 atoms): 763 to 2,789 s each on 16 vCPUs (AMD EPYC, Intel Xeon).", "r²SCAN relaxation of the stack in our DFT code, 10 runs (415 atoms): 359 to 838 s each on 16 vCPUs (AMD EPYC, Intel Xeon)."]}